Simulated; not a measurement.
{"formula": "V2WIr5", "space_group": "Pbam", "property": "orbital make-up of the electronic states", "method": {"name": "r²SCAN, with Löwdin's projections of the states", "program": "our DFT code", "known_error": "In our tests on 61 crystals, our DFT code and VASP agreed within 0.05 eV on a centre and 1 point on a share nine times in ten, but another choice of orbitals often changes a share by 10 to 60% of itself, and typically moves a centre by 0.1 eV, or by 0.3 for an early metal's d and 0.7 for a metal's p."}, "notes": ["Our DFT code projects the states on free atoms' orbitals, made orthogonal by Löwdin's method, and our own script averages over energy, so counts and shares are approximate.", "A shell's centre is the mean energy of the middle 80% of its filled states, over all its element's atoms, and its marks are the means around their 10% and 90% points. Its count includes its share of the bonds, so a formally empty shell has one too.", "Energies are from the Fermi level, and states are counted down to −12 eV, or −17 for V 3d and W 5d. A shell may have gaps between its marks, so its centre is a mean and needn't be a level. Weight in a distant band can pull a mark far out, and the centre too.", "Densities of states are of both spins, and are converged to about 5%, except beside narrow peaks and in dips. Those at the Fermi level are averaged over about 0.1 eV, so beside a steep edge they take in its tail.", "The rest of the states lies in shells that aren't named, such as most elements' outer s, or in no orbital, as between the atoms. Most metals' empty p shells aren't projected on, so their neighbours' counts and shares take in part of that weight.", "These states are calculated without spin–orbit coupling, which would split Ir 5d and W 5d."], "values": {"filled_shells": {"V 3d": {"electrons_per_atom": 3.8, "centre_eV": -2.35, "lower_mark_eV": -5.7, "upper_mark_eV": -0.4}, "W 5d": {"electrons_per_atom": 4.9, "centre_eV": -3.15, "lower_mark_eV": -6.1, "upper_mark_eV": -0.4}, "Ir 5d": {"electrons_per_atom": 7.9, "centre_eV": -3.7, "lower_mark_eV": -6.2, "upper_mark_eV": -1.1}}, "states_at_the_fermi_level_per_eV_per_atom": 0.58, "mean_states_per_eV_per_atom_in_ranges_from_the_fermi_level": {"−1.5 to 0 eV": 0.94, "−0.3 to 0 eV": 0.79, "0 to 0.3 eV": 0.51, "0 to 1.5 eV": 0.94}, "shares_at_the_fermi_level_percent": {"Ir 5d": 47, "V 3d": 26, "W 5d": 18, "the rest": 9}, "states_at_the_fermi_level_per_eV_per_atom_of_its_element": {"V 3d": 0.61, "W 5d": 0.86, "Ir 5d": 0.44}}, "structure": {"cell": {"a": 5.423, "b": 10.851, "c": 3.829}, "sites": [["V", "4g", 0.2378, 0.3716, 0], ["W", "2b", 0, 0, 0.5], ["Ir", "2d", 0, 0.5, 0.5], ["Ir", "4g", 0.2458, 0.1244, 0], ["Ir", "4h", 0.0069, 0.7507, 0.5]], "relaxed_in": "r²SCAN", "starting_structure": "a calculated one from the Alexandria database"}, "ground_state": {"method": "r²SCAN", "program": "our DFT code", "energy_above_hull_meV_per_atom": 61, "magnetic_order": "none"}, "notes_on_the_results": {"notes": ["Within 1.5 eV of the Fermi level the density of states, per eV and atom and averaged over about 0.1 eV, is highest (1.26) at +0.90 eV. Within 1.5 eV of the Fermi level it is lowest (0.50) at +0.15 eV."]}, "run_times": {"this_property": ["Our DFT code, r²SCAN single point with density of states (16 atoms, 252 k-points, 1,224-point k-mesh for the density of states): 28 s on 16 vCPUs (AMD EPYC)."]}}